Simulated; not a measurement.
{"formula": "CaMg5Se6", "space_group": "C2/m", "property": "spin–orbit splittings at the band edges", "method": {"name": "r²SCAN with spin–orbit coupling", "program": "dft", "known_error": "In our tests on 11 semiconductors with no atom heavier than tellurium, r²SCAN's split-off energies were typically 5% under the measured ones (in Carrier and Wei, arXiv:cond-mat/0403409), while its gaps are usually too narrow, and its spin splittings have had only one test against measurement (Sakano et al., arXiv:1205.3005)."}, "notes": ["The bands, and so the gap, were made self-consistent with spin–orbit coupling, with no atom moved.", "The crystal has an inversion, which with time reversal keeps every level twofold, so no band's spins are split.", "Coordinates of k are in the reciprocal axes of the conventional cell.", "The remaining notes are on the crystal's structure and ground state.", "The gap in r²SCAN is typically 20 to 30% too narrow, by our tests."], "values": {"r²SCAN_gap_without_the_coupling_eV": 2.83, "r²SCAN_gap_with_the_coupling_eV": 2.71, "valence_top_at": "Γ", "conduction_bottom_at": "zone-boundary point k = (0.5, 0.5, −0.5)", "valence_split_off_energy_eV": 0.41, "valence_spin_splitting_meV": 0, "valence_spin_splitting_coefficient_α_eV_Å": 0, "conduction_spin_splitting_meV": 0, "conduction_spin_splitting_coefficient_α_eV_Å": 0}, "structure": {"cell": {"a": 6.803, "b": 11.792, "c": 6.801, "beta": 109.43}, "sites": [["Ca", "2a", 0, 0, 0], ["Mg", "2d", 0, 0.5, 0.5], ["Mg", "4g", 0, 0.3321, 0], ["Mg", "4h", 0, 0.166, 0.5], ["Se", "4i", 0.259, 0, 0.7401], ["Se", "8j", 0.2409, 0.327, 0.7446]], "relaxed_in": "r²SCAN", "starting_structure": "a calculated one from the Alexandria database"}, "ground_state": {"method": "r²SCAN", "program": "dft", "energy_above_hull_meV_per_atom": 26, "magnetic_order": "none"}, "notes_on_the_results": {"notes": ["Without the coupling, the valence edge at Γ has three levels within 33 meV. With it, the second pair of levels there lies 17 meV lower than the first, and the third 415 meV lower. That fits one threefold level which the crystal field has split, with a split-off energy of 406 meV, though the levels' orbitals weren't examined.", "Without the coupling, the conduction edge isn't a threefold level that lies clear of the other bands, so it gets no split-off energy."]}, "run_times": {"this_property": ["r²SCAN+SOC single point with band energies (12 atoms, 36 k-points, with a search for the band edges over many further k-points): 16 s on 16 vCPUs (AMD EPYC)."]}}